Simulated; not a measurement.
{"formula": "CaGa2O4", "space_group": "Pna2_1", "property": "point defect", "of": {"defect": "Ca on Ga's site", "site": ["Ga", "4a", 0.1517, 0.2399, 0.3458]}, "method": {"name": "HSE06 supercell at one k-point, with the atoms held where r²SCAN left them after a search in PBEsol, and corrected for its size", "program": "VASP 6.6.1, with our DFT code for the band gap and the permittivities, and pydefect 0.10.1 for the correction", "known_error": "This sort of defect wasn't checked systematically, but donors' levels deeper than 0.1 eV were 0.3 eV from measured ones on average, and anion vacancies' 0.5 eV; it binds localised holes less deeply than our study in r²SCAN, by up to 2 eV in the widest gaps."}, "notes": ["VASP then ran HSE06 on six of the defect's structures and on the perfect cell, with the atoms held. Those are the states that were stable in r²SCAN or might become so, and the hybrid hasn't tested any other charge. The valence-band top is the perfect cell's highest level, moved by r²SCAN's step from its k-point to the true top, and the gap of 4.9 eV is HSE06's by our DFT code.", "This Ca has no valence electron left to give once the defect's charge is −1, so at +3 the further holes are on the host's atoms. Only the nearest neighbours are listed, so longer bonds may be left out.", "The remaining notes are on the crystal's structure and ground state.", "The gap in r²SCAN is typically 20 to 30% too narrow, by our tests."], "caution": "Some of these results are doubtful; see the notes after them.", "values": {"host_band_gap_eV": 4.87, "stable_charges": null, "transition_levels": [{"charges": "+3/+2", "above_valence_band_eV": 1.15, "below_conduction_band_eV": 3.72}, {"charges": "+2/-1", "above_valence_band_eV": null, "below_conduction_band_eV": null}]}, "structure": {"cell": {"a": 10.329, "b": 7.727, "c": 9.133}, "sites": [["Ca", "4a", 0.1144, 0.0027, 0], ["Ca", "4a", 0.1796, 0.4933, 0.0482], ["Ga", "4a", 0.094, 0.6853, 0.6717], ["Ga", "4a", 0.1166, 0.2838, 0.6729], ["Ga", "4a", 0.129, 0.6917, 0.3448], ["Ga", "4a", 0.1517, 0.2399, 0.3458], ["O", "4a", 0.0314, 0.4764, 0.6081], ["O", "4a", 0.0423, 0.2404, 0.8529], ["O", "4a", 0.047, 0.1729, 0.1944], ["O", "4a", 0.0921, 0.1338, 0.5157], ["O", "4a", 0.1798, 0.6578, 0.8443], ["O", "4a", 0.1974, 0.4706, 0.3193], ["O", "4a", 0.2058, 0.7455, 0.5223], ["O", "4a", 0.2037, 0.7946, 0.1789]], "relaxed_in": "r²SCAN", "starting_structure": "a measured one from the Crystallography Open Database"}, "ground_state": {"method": "r²SCAN", "program": "our DFT code", "energy_above_hull_meV_per_atom": 0, "magnetic_order": "none"}, "notes_on_the_results": {"notes": ["Charges from +3 to −1 were calculated, in a supercell of 112 atoms whose images lie 12.0 Å apart. There, at one mean-value k-point, away from Γ, VASP relaxed 25 defect structures with PBEsol, and then, with r²SCAN, the best at each charge that the defect held. A relaxation stops, often at its first step in the second functional, once it is predicted to gain under 4 meV more in the first or 8 meV in the second, and that gain is counted. One that runs out of steps may have up to 50 meV left. The size correction (after Kumagai and Oba) uses a static permittivity of 10.7 to 12.6 by axis. Of three sites it is on the one that is lowest at a charge of −1, by 0.35 and 0.84 eV in PBEsol. Its other charges were started only there, and on another site its levels may differ. Of the four sites that Ga has, only three were calculated.", "The study in r²SCAN has these doubts. The closed shell at a charge of +1 came out unstable beside a stable open one, from whose structure it wasn't started. So a lower form or spin of it may have been missed, and its energy and levels aren't settled. By this method a hole also traps itself in the perfect crystal, by 1.08 eV, so no more than the rest of its depth binds it to the defect. The hybrid ran only on its structures, so a level beside a charge of +1 isn't settled here either.", "As the Fermi level rises through the gap, the defect's charge seems to go from +3 to +2, then −1. (+3/+2) lies 1.15 eV above the valence-band top and 3.72 eV below the conduction-band bottom. (+2/−1) isn't settled, and came out 1.31 eV above the valence-band top and 3.56 eV below the conduction-band bottom. It takes more than one electron at once (negative U), and there the charge +1 lies 0.50 eV higher and 0 lies 0.02 eV higher.", "Counting from the valence-band top, the study from r²SCAN's energies, in the same gap, has (+3/+2) at 0.94 eV; (+2/0) unsettled at 0.96 eV; (0/−1) at 1.82 eV. That study's energy at a charge of 0 isn't plain r²SCAN's, whose self-interaction tends to spread a carrier. The trapped hole's energy is taken from its orbital, as calculated in the same structure without that carrier. Not all of that study's levels are settled.", "At a charge of −1, it has 5 O at 2.17 to 2.49 Å, where Ga had 4 O at 1.83 to 1.86 Å, and lies 0.6 Å off the site. At a charge of +2, with one unpaired electron and 86% of the atoms' spin on two O, it has 7 O at 2.23 to 2.67 Å, where Ga had 4 O at 1.83 to 1.86 Å, and lies 1.2 Å off the site, and one O atom has moved 1.4 Å off its site, and two O have formed a bond of 1.38 Å. At a charge of +3, it has 6 O at 2.21 to 2.67 Å, where Ga had 4 O at 1.83 to 1.86 Å (of which 1 O is now 2.96 Å away), and lies 1.1 Å off the site, and one O atom has moved 1.9 Å off its site, and two O have formed a bond of 1.45 Å.", "At a charge of +2, HSE06 leaves a force of 1.5 eV/Å, net of any in the perfect cell, on an atom, so that state might gain up to some tenths of an eV by relaxing. With self-interaction taken out, the study in r²SCAN traps a hole 1.82 eV from the valence-band top, at a charge of 0. Methods can differ by half an eV or more on such a carrier, even on one structure.", "In the study in r²SCAN, the last hole at a charge of +3 is bound hardly more deeply, if at all, than one that traps itself in the perfect crystal, which gains 1.08 eV with its self-interaction avoided. So it may belong or pass to the host, and that charge may not be stable. HSE06 often makes so wide a gap too narrow, by a few tenths of an eV or, in the widest, by over 2 eV, so levels may lie further from one edge or both than is given, and one just inside the true gap may be missed."]}, "run_times": {"this_property": ["Our DFT code, r²SCAN single point (56 atoms, 3×3×3 k-mesh): 32 s on 4 vCPUs (AMD EPYC 9R05).", "Our DFT code, HSE06 single point (56 atoms, 8 k-points): 94 s on 32 vCPUs (AMD EPYC).", "Our DFT code, r²SCAN single point with band energies (56 atoms, 36 k-points, bands at 4 k-points): 30 s on 16 vCPUs (Intel Xeon).", "Our DFT code, r²SCAN DFPT Γ-point phonons, permittivity and Born charges with their ground state (56 atoms, 3×3×3 k-mesh, further k-points of its own for the field's response): 15 min on 16 vCPUs (Intel Xeon).", "pydefect, finite-size charge corrections, 45 runs: 2 to 5 s each on 4 vCPUs, summing to 2.2 min.", "Its runs, timed or not, include those on the perfect crystal, and the semilocal search for the defect's structures."]}}